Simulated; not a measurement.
{"formula": "Ba2(NO3)(OH)3", "space_group": "P-62m", "property": "surface energy and band edges", "of": {"face": "(2 0 -2 1)", "termination": "half a plane of OH, with O at 0.24 Å beneath it as cut"}, "method": {"name": "r²SCAN on a slab, with HSE06 for the band edges that are marked so", "program": "dft", "known_error": "In our tests on ten faces, ionisation energies were on average 0.4 eV off in HSE06 and 0.8 in r²SCAN, and up to 1.1 and 1.7 too low (MgO), and seven faces' affinities 0.3 and 0.4 eV off on average, and up to 0.9 and 1.2; the surface energy is untested."}, "notes": ["The band edges are the crystal's own, and leave out the face's states in the gap.", "The cut leaves half of one plane on each side, and a face that ends in a whole plane can have very different values.", "The cut breaks 20.8 Ba–O (2.79 to 2.99 Å) bonds per nm², for the two new faces together.", "The slab is bare and stoichiometric. A learned potential (PET-OMat) chose its cut and starting positions, from which r²SCAN relaxed it, with its middle held. A reconstruction may have been missed.", "The remaining notes are on the crystal's structure and ground state.", "The gap in r²SCAN is typically 20 to 30% too narrow, by our tests."], "caution": "Some of these results are doubtful; see the notes after them.", "values": {"surface_energy_J_per_m2": 0.58, "ionisation_energy_eV": 5.74, "electron_affinity_eV": 2.51, "ionisation_energy_hse06_eV": 6.56, "electron_affinity_hse06_eV": 1.99, "gap_at_face_eV": 3.05, "filled_surface_states_above_valence_top_eV": 0.18, "tensile_surface_stress_averaged_over_directions_N_per_m": 0.3, "outer_atoms_move_out_from_slab_middle_A": {"H": 0.64, "O": -0.03}}, "structure": {"cell": {"a": 6.94, "c": 3.809}, "sites": [["Ba", "2c", "1/3", "2/3", 0], ["N", "1a", 0, 0, 0], ["H", "3g", 0.3092, 0, 0.5], ["O", "3f", 0.8194, 0, 0], ["O", "3g", 0.4484, 0, 0.5]], "relaxed_in": "r²SCAN", "starting_structure": "a measured one from the Crystallography Open Database", "slab": {"atoms": 192, "thickness_A": 18.9, "surface_cell": {"a": 6.94, "b": 19.41, "gamma": 90.0}}}, "ground_state": {"method": "r²SCAN", "program": "dft", "energy_above_hull_meV_per_atom": 0, "magnetic_order": "none"}, "notes_on_the_results": {"notes": ["Those differ slightly, which adds to the error of any difference between the runs, and can by itself fail a check.", "Relaxing moves H atoms by up to 2.8 Å, so the values are of a face that has rearranged, and may no longer end as it was cut.", "Another cut of this face, which the learned potential puts about as low or lower, wasn't calculated to the end or failed a check."]}, "run_times": {"this_property": ["The learned potential PET-OMat, first guess at the structure, which DFT may not use (12 atoms): 9 s on 4 vCPUs (AMD EPYC).", "The learned potential PET-OMat, screening and relaxations of candidate slabs, 4 runs (at most 128 atoms): from 2.8 min (1 face) to 10 min (12 faces) on 16 vCPUs (AMD EPYC), summing to 22 min.", "r²SCAN single point, 17 runs: from 11 s (24 atoms, 66 k-points) to 5.2 min (108 atoms, 42 k-points, cell with vacuum) on 16 vCPUs (AMD EPYC), summing to 25 min.", "r²SCAN single point, 8 runs: from 10 s (12 atoms, 90 k-points) to 3.0 min (12 atoms, 1,344 k-points) on 4 vCPUs (AMD EPYC), summing to 7.5 min.", "r²SCAN single point, 2 runs (72 atoms, cell with vacuum): 90 s (9 k-points) and 8.6 min (56 k-points) on 16 vCPUs (AMD EPYC).", "r²SCAN relaxation in a fixed cell, 4 runs (cell with vacuum): from 69 s (120 atoms, 3 k-points, 10 steps) to 3.0 min (144 atoms, 6 k-points, 9 steps) on 16 vCPUs (AMD EPYC), summing to 9.2 min.", "r²SCAN single point with band energies, 2 runs (6 k-points, cell with vacuum): 3.0 min (144 atoms, bands at 17 k-points) and 3.6 min (192 atoms, bands at 10 k-points) on 16 vCPUs (AMD EPYC).", "r²SCAN single point with band energies, 2 runs (12 atoms, bands at 1 k-point): 5 s (45 k-points) and 6 s (54 k-points) on 4 vCPUs (AMD EPYC).", "HSE06 single point with band energies (12 atoms, 45 k-points, bands at 2 k-points): 15 s on 16 vCPUs (AMD EPYC).", "HSE06 single point, 2 runs (2 k-points, cell with vacuum): 67 s (96 atoms) and 2.0 min (120 atoms) on 16 vCPUs (AMD EPYC).", "Together these used 21 vCPU-hours.", "These runs were for 7 cuts of its faces together."]}}